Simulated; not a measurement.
{"material": "amorphous Nd₂Zr₂O₇ on 4H-SiC", "family": "amorphous insulators on GaN and silicon carbide", "design": {"channel": "4H-SiC", "host": "Nd", "guest": "Zr", "share": 0.5, "nitrogen": 0}, "what": "one periodic stack of amorphous Nd₂Zr₂O₇ and 4H-SiC(0001), with two interfaces", "formula": "Nd16Zr16C120H24O68Si120", "method": "Quenched from the melt with the learned potential PET-MAD, and partly relaxed in r²SCAN (our DFT code) with the channel's inner planes held. The barriers use this stack's line-up, HSE06 edges for the channel, and dielectric-dependent PBE0 edges for the vibrating glass. The channel is two mirrored halves, whose backs are capped with hydrogen and face each other across a gap.", "check_against_measurements": {"summary": "Barriers for holes were compared with 18 photoemission values from three groups, mostly of simple oxides on GaN. A change of insulator within one group's values was 0.63 eV off, against 1.03 eV for predicting no change, but among the metal oxides alone it was hardly better than predicting no change. Barriers for electrons failed the same check (1.6 eV off, no better than no change), and oxynitrides, the interface's own dipole and the other properties are unchecked.", "properties": {"barrier for holes": {"bar": "missed, with an error in a change of 0.63 eV, where 0.5 was allowed and predicting no change gives 1.03", "least_change_taken_as_resolved": "0.65 eV"}}, "failed": {"barrier for electrons": "an error in a change of 1.63 eV, against a bar of 0.50 and 1.60 for predicting no change"}}, "known_limit": "Against 12 measured cases on GaN and SiC, ten of this method's conduction edges were within about 0.8 eV, as often high as low. MgO's was about 3 eV too low, and that of an oxide of Al and Ti 1.5 eV too high. So a change in the barrier for electrons between insulators was no better than predicting none. Where our DFT code holds a lanthanide's 4f shell in the core, it uses pslibrary's PAW files with an added f projector. That projector was set by agreement with VASP, so a repeat in VASP isn't wholly independent.", "caveats": ["The learned potential treated Nd as La. DFT has Nd with its 4f shell in the core, so the edges leave out any 4f levels.", "By our own rule, a cell is partly crystallised if its cations' strongest Bragg peak is over half a perfect crystal's. Glassy ones have 0.15 to 0.4 of it, and some lie between.", "The hybrid's gaps of these glasses can miss those of real films by about 2 eV either way. Silica's is 9.9 eV against a measured 8.9 (Afanas'ev and Stesmans, 2000), and MgO's barriers on GaN are 2.3 eV for holes and 0.1 for electrons, against a measured 1.2 and 2.8 (Supardan and colleagues, 2019)."], "quench_ps": 13.8, "partly_crystallised": false, "strongest_bragg_peak_of_the_cations": 0.351, "barriers_ev": {"electrons": 1.361, "holes": 1.043}, "r2scan_gap_at_one_k_point_ev": 1.373, "largest_force_left_ev_angstrom": 0.277, "structure_from_learned_potential": {"lattice_angstrom": [[9.228, 5.328, 0.0], [-9.228, 5.328, 0.0], [0.0, 0.0, 45.278]], "sites_fractional": [["Si", 0.0024, 0.5008, 0.6035], ["Si", 0.1671, 0.8337, 0.6064], ["Si", 0.0021, 0.0031, 0.6062], ["Si", 0.1632, 0.3313, 0.6041], ["Si", 0.3363, 0.6685, 0.6067], ["Si", 0.3389, 0.1698, 0.606], ["Si", 0.5038, 0.501, 0.6064], ["Si", 0.6684, 0.8362, 0.6053], ["Si", 0.4996, 0.0005, 0.6059], ["Si", 0.6721, 0.3359, 0.605], ["Si", 0.8361, 0.6707, 0.6048], ["Si", 0.833, 0.1682, 0.6043], ["C", 0.1708, 0.669, 0.5918], ["C", 0.3337, 0.0009, 0.5919], ["C", 0.1697, 0.1667, 0.5915], ["C", 0.3355, 0.5009, 0.5924], ["C", 0.5013, 0.8343, 0.5916], ["C", 0.504, 0.3361, 0.5916], ["C", 0.6675, 0.6685, 0.5917], ["C", 0.835, 0.0011, 0.5913], ["C", 0.666, 0.1671, 0.5912], ["C", 0.8359, 0.5037, 0.591], ["C", 0.002, 0.8363, 0.5917], ["C", 0.9986, 0.3336, 0.5899], ["Si", 0.1673, 0.6668, 0.5499], ["Si", 0.3332, 0.0001, 0.5501], ["Si", 0.1672, 0.1661, 0.5499], ["Si", 0.3341, 0.5005, 0.5502], ["Si", 0.5, 0.8334, 0.5499], ["Si", 0.5004, 0.3338, 0.5499], ["Si", 0.6665, 0.6669, 0.5498], ["Si", 0.8336, 0.9999, 0.5497], ["Si", 0.666, 0.1664, 0.5497], ["Si", 0.8341, 0.5006, 0.5494], ["Si", 0.0005, 0.8342, 0.55], ["Si", 0.9996, 0.3336, 0.549], ["C", 0.1667, 0.5, 0.5358], ["C", 0.3333, 0.8333, 0.5358], ["C", 0.1667, 1.0, 0.5358], ["C", 0.3333, 0.3333, 0.5358], ["C", 0.5, 0.6667, 0.5358], ["C", 0.5, 0.1667, 0.5358], ["C", 0.6667, 0.5, 0.5358], ["C", 0.8333, 0.8333, 0.5358], ["C", 0.6667, 1.0, 0.5358], ["C", 0.8333, 0.3333, 0.5358], ["C", 0.0, 0.6667, 0.5358], ["C", 0.0, 0.1667, 0.5358], ["Si", 0.1667, 0.5, 0.494], ["Si", 0.3333, 0.8333, 0.494], ["Si", 0.1667, 1.0, 0.494], ["Si", 0.3333, 0.3333, 0.494], ["Si", 0.5, 0.6667, 0.494], ["Si", 0.5, 0.1667, 0.494], ["Si", 0.6667, 0.5, 0.494], ["Si", 0.8333, 0.8333, 0.494], ["Si", 0.6667, 1.0, 0.494], ["Si", 0.8333, 0.3333, 0.494], ["Si", 0.0, 0.6667, 0.494], ["Si", 0.0, 0.1667, 0.494], ["C", 0.1667, 0.6667, 0.4801], ["C", 0.3333, 0.0, 0.4801], ["C", 0.1667, 0.1667, 0.4801], ["C", 0.3333, 0.5, 0.4801], ["C", 0.5, 0.8333, 0.4801], ["C", 0.5, 0.3333, 0.4801], ["C", 0.6667, 0.6667, 0.4801], ["C", 0.8333, 0.0, 0.4801], ["C", 0.6667, 0.1667, 0.4801], ["C", 0.8333, 0.5, 0.4801], ["C", 0.0, 0.8333, 0.4801], ["C", 0.0, 0.3333, 0.4801], ["Si", 0.1667, 0.6667, 0.4384], ["Si", 0.3333, 0.0, 0.4384], ["Si", 0.1667, 0.1667, 0.4384], ["Si", 0.3333, 0.5, 0.4384], ["Si", 0.5, 0.8333, 0.4384], ["Si", 0.5, 0.3333, 0.4384], ["Si", 0.6667, 0.6667, 0.4384], ["Si", 0.8333, 0.0, 0.4384], ["Si", 0.6667, 0.1667, 0.4384], ["Si", 0.8333, 0.5, 0.4384], ["Si", 0.0, 0.8333, 0.4384], ["Si", 0.0, 0.3333, 0.4384], ["C", 1.0, 0.5, 0.4246], ["C", 0.1667, 0.8333, 0.4246], ["C", 0.0, 0.0, 0.4246], ["C", 0.1667, 0.3333, 0.4246], ["C", 0.3333, 0.6667, 0.4246], ["C", 0.3333, 0.1667, 0.4246], ["C", 0.5, 0.5, 0.4246], ["C", 0.6667, 0.8333, 0.4246], ["C", 0.5, 1.0, 0.4246], ["C", 0.6667, 0.3333, 0.4246], ["C", 0.8333, 0.6667, 0.4246], ["C", 0.8333, 0.1667, 0.4246], ["Si", 1.0, 0.5, 0.3828], ["Si", 0.1667, 0.8333, 0.3828], ["Si", 0.0, 0.0, 0.3828], ["Si", 0.1667, 0.3333, 0.3828], ["Si", 0.3333, 0.6667, 0.3828], ["Si", 0.3333, 0.1667, 0.3828], ["Si", 0.5, 0.5, 0.3828], ["Si", 0.6667, 0.8333, 0.3828], ["Si", 0.5, 1.0, 0.3828], ["Si", 0.6667, 0.3333, 0.3828], ["Si", 0.8333, 0.6667, 0.3828], ["Si", 0.8333, 0.1667, 0.3828], ["C", 0.1667, 0.6667, 0.3689], ["C", 0.3333, 0.0, 0.3689], ["C", 0.1667, 0.1667, 0.3689], ["C", 0.3333, 0.5, 0.3689], ["C", 0.5, 0.8333, 0.3689], ["C", 0.5, 0.3333, 0.3689], ["C", 0.6667, 0.6667, 0.3689], ["C", 0.8333, 0.0, 0.3689], ["C", 0.6667, 0.1667, 0.3689], ["C", 0.8333, 0.5, 0.3689], ["C", 0.0, 0.8333, 0.3689], ["C", 0.0, 0.3333, 0.3689], ["H", 0.1667, 0.6667, 0.3452], ["H", 0.3333, 0.0, 0.3452], ["H", 0.1667, 0.1667, 0.3452], ["H", 0.3333, 0.5, 0.3452], ["H", 0.5, 0.8333, 0.3452], ["H", 0.5, 0.3333, 0.3452], ["H", 0.6667, 0.6667, 0.3452], ["H", 0.8333, 0.0, 0.3452], ["H", 0.6667, 0.1667, 0.3452], ["H", 0.8333, 0.5, 0.3452], ["H", 0.0, 0.8333, 0.3452], ["H", 0.0, 0.3333, 0.3452], ["Si", 0.0012, 0.5026, 0.0], ["Si", 0.1643, 0.833, 0.9983], ["Si", 0.9994, 0.9999, 0.0023], ["Si", 0.1604, 0.3288, 0.0009], ["Si", 0.3362, 0.673, 0.9982], ["Si", 0.3299, 0.1651, 0.9996], ["Si", 0.4942, 0.4973, 0.0004], ["Si", 0.6658, 0.8302, 0.9993], ["Si", 0.5012, 0.0017, 0.9989], ["Si", 0.6661, 0.3336, 0.9987], ["Si", 0.8304, 0.666, 0.9993], ["Si", 0.8321, 0.17, 0.9997], ["C", 0.168, 0.669, 0.0132], ["C", 0.3321, 0.9984, 0.013], ["C", 0.1659, 0.1662, 0.0151], ["C", 0.3289, 0.5006, 0.0134], ["C", 0.502, 0.8355, 0.0135], ["C", 0.4987, 0.3323, 0.0135], ["C", 0.6645, 0.6644, 0.0138], ["C", 0.8306, 0.0007, 0.0133], ["C", 0.6655, 0.1678, 0.0137], ["C", 0.8326, 0.501, 0.0133], ["C", 0.9975, 0.8312, 0.0138], ["C", 0.9973, 0.3342, 0.0146], ["Si", 0.1673, 0.6673, 0.0551], ["Si", 0.3332, 0.9994, 0.055], ["Si", 0.1665, 0.1663, 0.0562], ["Si", 0.3325, 0.5004, 0.0552], ["Si", 0.5003, 0.8338, 0.0552], ["Si", 0.5, 0.333, 0.0552], ["Si", 0.6663, 0.6662, 0.0555], ["Si", 0.833, 0.0002, 0.0554], ["Si", 0.6663, 0.1669, 0.0553], ["Si", 0.833, 0.5001, 0.0552], ["Si", 0.9997, 0.8329, 0.0556], ["Si", 0.9994, 0.3336, 0.0558], ["C", 0.1667, 0.5, 0.0694], ["C", 0.3333, 0.8333, 0.0694], ["C", 0.1667, 1.0, 0.0694], ["C", 0.3333, 0.3333, 0.0694], ["C", 0.5, 0.6667, 0.0694], ["C", 0.5, 0.1667, 0.0694], ["C", 0.6667, 0.5, 0.0694], ["C", 0.8333, 0.8333, 0.0694], ["C", 0.6667, 1.0, 0.0694], ["C", 0.8333, 0.3333, 0.0694], ["C", 0.0, 0.6667, 0.0694], ["C", 0.0, 0.1667, 0.0694], ["Si", 0.1667, 0.5, 0.1112], ["Si", 0.3333, 0.8333, 0.1112], ["Si", 0.1667, 1.0, 0.1112], ["Si", 0.3333, 0.3333, 0.1112], ["Si", 0.5, 0.6667, 0.1112], ["Si", 0.5, 0.1667, 0.1112], ["Si", 0.6667, 0.5, 0.1112], ["Si", 0.8333, 0.8333, 0.1112], ["Si", 0.6667, 1.0, 0.1112], ["Si", 0.8333, 0.3333, 0.1112], ["Si", 0.0, 0.6667, 0.1112], ["Si", 0.0, 0.1667, 0.1112], ["C", 0.1667, 0.6667, 0.1251], ["C", 0.3333, 0.0, 0.1251], ["C", 0.1667, 0.1667, 0.1251], ["C", 0.3333, 0.5, 0.1251], ["C", 0.5, 0.8333, 0.1251], ["C", 0.5, 0.3333, 0.1251], ["C", 0.6667, 0.6667, 0.1251], ["C", 0.8333, 0.0, 0.1251], ["C", 0.6667, 0.1667, 0.1251], ["C", 0.8333, 0.5, 0.1251], ["C", 0.0, 0.8333, 0.1251], ["C", 0.0, 0.3333, 0.1251], ["Si", 0.1667, 0.6667, 0.1668], ["Si", 0.3333, 0.0, 0.1668], ["Si", 0.1667, 0.1667, 0.1668], ["Si", 0.3333, 0.5, 0.1668], ["Si", 0.5, 0.8333, 0.1668], ["Si", 0.5, 0.3333, 0.1668], ["Si", 0.6667, 0.6667, 0.1668], ["Si", 0.8333, 0.0, 0.1668], ["Si", 0.6667, 0.1667, 0.1668], ["Si", 0.8333, 0.5, 0.1668], ["Si", 0.0, 0.8333, 0.1668], ["Si", 0.0, 0.3333, 0.1668], ["C", 1.0, 0.5, 0.1806], ["C", 0.1667, 0.8333, 0.1806], ["C", 0.0, 0.0, 0.1806], ["C", 0.1667, 0.3333, 0.1806], ["C", 0.3333, 0.6667, 0.1806], ["C", 0.3333, 0.1667, 0.1806], ["C", 0.5, 0.5, 0.1806], ["C", 0.6667, 0.8333, 0.1806], ["C", 0.5, 1.0, 0.1806], ["C", 0.6667, 0.3333, 0.1806], ["C", 0.8333, 0.6667, 0.1806], ["C", 0.8333, 0.1667, 0.1806], ["Si", 1.0, 0.5, 0.2224], ["Si", 0.1667, 0.8333, 0.2224], ["Si", 0.0, 0.0, 0.2224], ["Si", 0.1667, 0.3333, 0.2224], ["Si", 0.3333, 0.6667, 0.2224], ["Si", 0.3333, 0.1667, 0.2224], ["Si", 0.5, 0.5, 0.2224], ["Si", 0.6667, 0.8333, 0.2224], ["Si", 0.5, 1.0, 0.2224], ["Si", 0.6667, 0.3333, 0.2224], ["Si", 0.8333, 0.6667, 0.2224], ["Si", 0.8333, 0.1667, 0.2224], ["C", 0.1667, 0.6667, 0.2364], ["C", 0.3333, 0.0, 0.2364], ["C", 0.1667, 0.1667, 0.2364], ["C", 0.3333, 0.5, 0.2364], ["C", 0.5, 0.8333, 0.2364], ["C", 0.5, 0.3333, 0.2364], ["C", 0.6667, 0.6667, 0.2364], ["C", 0.8333, 0.0, 0.2364], ["C", 0.6667, 0.1667, 0.2364], ["C", 0.8333, 0.5, 0.2364], ["C", 0.0, 0.8333, 0.2364], ["C", 0.0, 0.3333, 0.2364], ["H", 0.1667, 0.6667, 0.26], ["H", 0.3333, 0.0, 0.26], ["H", 0.1667, 0.1667, 0.26], ["H", 0.3333, 0.5, 0.26], ["H", 0.5, 0.8333, 0.26], ["H", 0.5, 0.3333, 0.26], ["H", 0.6667, 0.6667, 0.26], ["H", 0.8333, 0.0, 0.26], ["H", 0.6667, 0.1667, 0.26], ["H", 0.8333, 0.5, 0.26], ["H", 0.0, 0.8333, 0.26], ["H", 0.0, 0.3333, 0.26], ["Zr", 0.4917, 0.8515, 0.6724], ["O", 0.0617, 0.7676, 0.6975], ["Zr", 0.3957, 0.2437, 0.7403], ["O", 0.9054, 0.6863, 0.7546], ["O", 0.5373, 0.4261, 0.9097], ["O", 0.0466, 0.9166, 0.9098], ["Nd", 0.8439, 0.8437, 0.8614], ["O", 0.3503, 0.6898, 0.9624], ["O", 0.6849, 0.3437, 0.6409], ["O", 0.8437, 0.8684, 0.6929], ["Zr", 0.875, 0.0658, 0.6717], ["Zr", 0.9665, 0.7159, 0.8045], ["O", 0.5083, 0.6857, 0.9124], ["O", 0.8375, 0.1802, 0.9636], ["Nd", 0.7012, 0.4572, 0.8676], ["Nd", 0.2841, 0.4458, 0.6752], ["O", 0.1589, 0.8264, 0.6419], ["O", 0.6981, 0.2804, 0.9058], ["O", 0.4641, 0.4866, 0.7501], ["Zr", 0.4284, 0.6471, 0.7386], ["O", 0.36, 0.2972, 0.6977], ["Zr", 0.1441, 0.2758, 0.8681], ["O", 0.9999, 0.5033, 0.964], ["Nd", 0.9428, 0.5638, 0.6741], ["O", 0.3936, 0.5692, 0.8129], ["O", 0.4935, 0.9898, 0.6416], ["Nd", 0.0633, 0.1651, 0.7989], ["O", 0.5287, 0.2685, 0.8351], ["O", 0.5909, 0.2968, 0.7576], ["O", 0.2256, 0.1872, 0.8401], ["Zr", 0.055, 0.5378, 0.8643], ["O", 0.3944, 0.8465, 0.7093], ["O", 0.4862, 0.4969, 0.9647], ["O", 0.9715, 0.1084, 0.751], ["O", 0.9697, 0.2854, 0.9087], ["O", 0.6831, 0.0114, 0.6919], ["O", 0.2208, 0.4996, 0.8811], ["O", 0.957, 0.6778, 0.8488], ["O", 0.1483, 0.3774, 0.7711], ["O", 0.6693, 0.8216, 0.9634], ["Zr", 0.6942, 0.6878, 0.6721], ["O", 0.3203, 0.7005, 0.7676], ["O", 0.3449, 0.6744, 0.6431], ["O", 0.6695, 0.8371, 0.6422], ["O", 0.2687, 0.0327, 0.7305], ["O", 0.6955, 0.515, 0.69], ["Nd", 0.2681, 0.4816, 0.9309], ["O", 0.2105, 0.2501, 0.9075], ["O", 0.3116, 0.2081, 0.7828], ["O", 0.825, 0.2591, 0.7565], ["O", 0.0179, 0.2322, 0.6954], ["Zr", 0.8169, 0.4524, 0.7605], ["O", 0.8324, 0.673, 0.6409], ["Nd", 0.7435, 0.1238, 0.8725], ["Zr", 0.2015, 0.5474, 0.8006], ["O", 0.4896, 0.9699, 0.9], ["O", 0.1421, 0.3082, 0.9656], ["Nd", 0.6031, 0.0621, 0.7359], ["O", 0.1411, 0.3204, 0.6388], ["O", 0.7515, 0.9788, 0.9123], ["Nd", 0.4602, 0.1782, 0.9265], ["O", 0.8007, 0.6728, 0.9041], ["Nd", 0.9929, 0.0897, 0.9333], ["Zr", 0.022, 0.3281, 0.7354], ["O", 0.2213, 0.5163, 0.7177], ["O", 0.9097, 0.8742, 0.8054], ["O", 0.9997, 0.0096, 0.6425], ["O", 0.018, 0.5548, 0.7838], ["O", 0.6631, 0.9059, 0.8491], ["Nd", 0.3328, 0.0674, 0.8224], ["O", 0.8269, 0.6692, 0.9624], ["O", 0.3201, 0.1619, 0.9643], ["O", 0.9531, 0.1013, 0.8614], ["O", 0.1438, 0.8247, 0.9627], ["O", 0.0014, 0.5724, 0.9067], ["O", 0.6278, 0.615, 0.8489], ["Nd", 0.1786, 0.9909, 0.6788], ["O", 0.833, 0.1662, 0.6399], ["O", 0.5139, 0.675, 0.6923], ["O", 0.5144, 0.5027, 0.643], ["Nd", 0.8402, 0.8634, 0.7484], ["O", 0.0974, 0.3725, 0.8304], ["Zr", 0.5552, 0.8856, 0.9316], ["Zr", 0.6323, 0.609, 0.9316], ["Nd", 0.4575, 0.6987, 0.8569], ["O", 0.9453, 0.4762, 0.7216], ["O", 0.6148, 0.8364, 0.7479], ["Nd", 0.1642, 0.7674, 0.7431], ["O", 0.2182, 0.677, 0.8365], ["O", 0.5371, 0.1888, 0.7023], ["O", 0.7616, 0.5218, 0.7987], ["O", 0.6735, 0.3314, 0.9627], ["O", 0.1689, 0.8689, 0.7919], ["O", 0.3567, 0.1794, 0.6422], ["Nd", 0.5179, 0.4517, 0.8029], ["Zr", 0.9946, 0.7362, 0.9293], ["O", 0.8658, 0.378, 0.8543], ["Zr", 0.5352, 0.3151, 0.6723], ["Zr", 0.8606, 0.3471, 0.9349], ["O", 0.51, 0.0063, 0.9627]]}, "structure_after_r2scan": {"lattice_angstrom": [[9.228, 5.328, 0.0], [-9.228, 5.328, 0.0], [0.0, 0.0, 45.278]], "sites_fractional": [["Si", 0.0022, 0.4993, 0.5965], ["Si", 0.1664, 0.8346, 0.607], ["Si", 0.0027, 0.0029, 0.6068], ["Si", 0.1652, 0.3328, 0.6045], ["Si", 0.3375, 0.6661, 0.6072], ["Si", 0.3381, 0.1677, 0.6063], ["Si", 0.5028, 0.4991, 0.6066], ["Si", 0.6679, 0.8348, 0.6057], ["Si", 0.4983, 0.9981, 0.6062], ["Si", 0.6705, 0.3324, 0.6054], ["Si", 0.8357, 0.6718, 0.6056], ["Si", 0.8307, 0.1647, 0.6048], ["C", 0.1705, 0.6679, 0.5923], ["C", 0.3331, 0.9992, 0.5919], ["C", 0.1697, 0.167, 0.592], ["C", 0.3359, 0.5001, 0.5922], ["C", 0.5007, 0.8327, 0.5919], ["C", 0.5038, 0.3345, 0.5919], ["C", 0.6672, 0.6671, 0.592], ["C", 0.8351, 0.9999, 0.5917], ["C", 0.6654, 0.1651, 0.5914], ["C", 0.8355, 0.5028, 0.5914], ["C", 0.0016, 0.8356, 0.5919], ["C", 0.9977, 0.3309, 0.5898], ["Si", 0.1682, 0.6677, 0.5492], ["Si", 0.333, 0.0002, 0.5503], ["Si", 0.1676, 0.1662, 0.5502], ["Si", 0.3349, 0.5004, 0.5503], ["Si", 0.5004, 0.833, 0.5502], ["Si", 0.5, 0.333, 0.5501], ["Si", 0.6665, 0.6671, 0.5501], ["Si", 0.8333, 0.9993, 0.55], ["Si", 0.6653, 0.1654, 0.5499], ["Si", 0.8329, 0.5004, 0.5488], ["Si", 0.0004, 0.8347, 0.5502], ["Si", 0.9992, 0.3321, 0.5483], ["C", 0.1667, 0.5, 0.5358], ["C", 0.3333, 0.8333, 0.5358], ["C", 0.1667, 1.0, 0.5358], ["C", 0.3333, 0.3333, 0.5358], ["C", 0.5, 0.6667, 0.5358], ["C", 0.5, 0.1667, 0.5358], ["C", 0.6667, 0.5, 0.5358], ["C", 0.8333, 0.8333, 0.5358], ["C", 0.6667, 1.0, 0.5358], ["C", 0.8333, 0.3333, 0.5358], ["C", 0.0, 0.6667, 0.5358], ["C", 0.0, 0.1667, 0.5358], ["Si", 0.1667, 0.5, 0.494], ["Si", 0.3333, 0.8333, 0.494], ["Si", 0.1667, 1.0, 0.494], ["Si", 0.3333, 0.3333, 0.494], ["Si", 0.5, 0.6667, 0.494], ["Si", 0.5, 0.1667, 0.494], ["Si", 0.6667, 0.5, 0.494], ["Si", 0.8333, 0.8333, 0.494], ["Si", 0.6667, 1.0, 0.494], ["Si", 0.8333, 0.3333, 0.494], ["Si", 0.0, 0.6667, 0.494], ["Si", 0.0, 0.1667, 0.494], ["C", 0.1667, 0.6667, 0.4801], ["C", 0.3333, 0.0, 0.4801], ["C", 0.1667, 0.1667, 0.4801], ["C", 0.3333, 0.5, 0.4801], ["C", 0.5, 0.8333, 0.4801], ["C", 0.5, 0.3333, 0.4801], ["C", 0.6667, 0.6667, 0.4801], ["C", 0.8333, 0.0, 0.4801], ["C", 0.6667, 0.1667, 0.4801], ["C", 0.8333, 0.5, 0.4801], ["C", 0.0, 0.8333, 0.4801], ["C", 0.0, 0.3333, 0.4801], ["Si", 0.1667, 0.6667, 0.4384], ["Si", 0.3333, 0.0, 0.4384], ["Si", 0.1667, 0.1667, 0.4384], ["Si", 0.3333, 0.5, 0.4384], ["Si", 0.5, 0.8333, 0.4384], ["Si", 0.5, 0.3333, 0.4384], ["Si", 0.6667, 0.6667, 0.4384], ["Si", 0.8333, 0.0, 0.4384], ["Si", 0.6667, 0.1667, 0.4384], ["Si", 0.8333, 0.5, 0.4384], ["Si", 0.0, 0.8333, 0.4384], ["Si", 0.0, 0.3333, 0.4384], ["C", 1.0, 0.5, 0.4246], ["C", 0.1667, 0.8333, 0.4246], ["C", 0.0, 0.0, 0.4246], ["C", 0.1667, 0.3333, 0.4246], ["C", 0.3333, 0.6667, 0.4246], ["C", 0.3333, 0.1667, 0.4246], ["C", 0.5, 0.5, 0.4246], ["C", 0.6667, 0.8333, 0.4246], ["C", 0.5, 1.0, 0.4246], ["C", 0.6667, 0.3333, 0.4246], ["C", 0.8333, 0.6667, 0.4246], ["C", 0.8333, 0.1667, 0.4246], ["Si", 1.0, 0.5, 0.3828], ["Si", 0.1667, 0.8333, 0.3828], ["Si", 0.0, 0.0, 0.3828], ["Si", 0.1667, 0.3333, 0.3828], ["Si", 0.3333, 0.6667, 0.3828], ["Si", 0.3333, 0.1667, 0.3828], ["Si", 0.5, 0.5, 0.3828], ["Si", 0.6667, 0.8333, 0.3828], ["Si", 0.5, 1.0, 0.3828], ["Si", 0.6667, 0.3333, 0.3828], ["Si", 0.8333, 0.6667, 0.3828], ["Si", 0.8333, 0.1667, 0.3828], ["C", 0.1667, 0.6667, 0.3689], ["C", 0.3333, 0.0, 0.3689], ["C", 0.1667, 0.1667, 0.3689], ["C", 0.3333, 0.5, 0.3689], ["C", 0.5, 0.8333, 0.3689], ["C", 0.5, 0.3333, 0.3689], ["C", 0.6667, 0.6667, 0.3689], ["C", 0.8333, 0.0, 0.3689], ["C", 0.6667, 0.1667, 0.3689], ["C", 0.8333, 0.5, 0.3689], ["C", 0.0, 0.8333, 0.3689], ["C", 0.0, 0.3333, 0.3689], ["H", 0.1667, 0.6667, 0.3452], ["H", 0.3333, 0.0, 0.3452], ["H", 0.1667, 0.1667, 0.3452], ["H", 0.3333, 0.5, 0.3452], ["H", 0.5, 0.8333, 0.3452], ["H", 0.5, 0.3333, 0.3452], ["H", 0.6667, 0.6667, 0.3452], ["H", 0.8333, 0.0, 0.3452], ["H", 0.6667, 0.1667, 0.3452], ["H", 0.8333, 0.5, 0.3452], ["H", 0.0, 0.8333, 0.3452], ["H", 0.0, 0.3333, 0.3452], ["Si", 0.9994, 0.5038, 1.0], ["Si", 0.1668, 0.8327, 0.9987], ["Si", 0.9999, 0.9998, 0.0084], ["Si", 0.1598, 0.3306, 0.9996], ["Si", 0.334, 0.6685, 0.997], ["Si", 0.3323, 0.1663, 0.9997], ["Si", 0.4957, 0.4979, 0.0005], ["Si", 0.6625, 0.8279, 0.9986], ["Si", 0.4995, 0.0015, 0.9993], ["Si", 0.6649, 0.3331, 0.999], ["Si", 0.8278, 0.6643, 0.9997], ["Si", 0.833, 0.1735, 0.9992], ["C", 0.168, 0.6681, 0.0131], ["C", 0.3317, 0.9991, 0.0134], ["C", 0.1659, 0.1672, 0.0147], ["C", 0.3287, 0.4987, 0.0129], ["C", 0.5001, 0.834, 0.0129], ["C", 0.499, 0.3328, 0.0138], ["C", 0.6645, 0.6657, 0.014], ["C", 0.8311, 0.0008, 0.012], ["C", 0.6656, 0.1672, 0.0137], ["C", 0.8311, 0.501, 0.0136], ["C", 0.9976, 0.8309, 0.0136], ["C", 0.998, 0.3356, 0.0142], ["Si", 0.1679, 0.667, 0.0548], ["Si", 0.3336, 0.9994, 0.055], ["Si", 0.1674, 0.1675, 0.0565], ["Si", 0.3319, 0.5002, 0.0548], ["Si", 0.4993, 0.8327, 0.0547], ["Si", 0.5004, 0.333, 0.0552], ["Si", 0.6657, 0.6658, 0.0554], ["Si", 0.8321, 0.0002, 0.0559], ["Si", 0.6665, 0.1673, 0.0551], ["Si", 0.8322, 0.4997, 0.0552], ["Si", 0.9998, 0.832, 0.0562], ["Si", 0.9997, 0.3346, 0.0554], ["C", 0.1667, 0.5, 0.0694], ["C", 0.3333, 0.8333, 0.0694], ["C", 0.1667, 1.0, 0.0694], ["C", 0.3333, 0.3333, 0.0694], ["C", 0.5, 0.6667, 0.0694], ["C", 0.5, 0.1667, 0.0694], ["C", 0.6667, 0.5, 0.0694], ["C", 0.8333, 0.8333, 0.0694], ["C", 0.6667, 1.0, 0.0694], ["C", 0.8333, 0.3333, 0.0694], ["C", 0.0, 0.6667, 0.0694], ["C", 0.0, 0.1667, 0.0694], ["Si", 0.1667, 0.5, 0.1112], ["Si", 0.3333, 0.8333, 0.1112], ["Si", 0.1667, 1.0, 0.1112], ["Si", 0.3333, 0.3333, 0.1112], ["Si", 0.5, 0.6667, 0.1112], ["Si", 0.5, 0.1667, 0.1112], ["Si", 0.6667, 0.5, 0.1112], ["Si", 0.8333, 0.8333, 0.1112], ["Si", 0.6667, 1.0, 0.1112], ["Si", 0.8333, 0.3333, 0.1112], ["Si", 0.0, 0.6667, 0.1112], ["Si", 0.0, 0.1667, 0.1112], ["C", 0.1667, 0.6667, 0.1251], ["C", 0.3333, 0.0, 0.1251], ["C", 0.1667, 0.1667, 0.1251], ["C", 0.3333, 0.5, 0.1251], ["C", 0.5, 0.8333, 0.1251], ["C", 0.5, 0.3333, 0.1251], ["C", 0.6667, 0.6667, 0.1251], ["C", 0.8333, 0.0, 0.1251], ["C", 0.6667, 0.1667, 0.1251], ["C", 0.8333, 0.5, 0.1251], ["C", 0.0, 0.8333, 0.1251], ["C", 0.0, 0.3333, 0.1251], ["Si", 0.1667, 0.6667, 0.1668], ["Si", 0.3333, 0.0, 0.1668], ["Si", 0.1667, 0.1667, 0.1668], ["Si", 0.3333, 0.5, 0.1668], ["Si", 0.5, 0.8333, 0.1668], ["Si", 0.5, 0.3333, 0.1668], ["Si", 0.6667, 0.6667, 0.1668], ["Si", 0.8333, 0.0, 0.1668], ["Si", 0.6667, 0.1667, 0.1668], ["Si", 0.8333, 0.5, 0.1668], ["Si", 0.0, 0.8333, 0.1668], ["Si", 0.0, 0.3333, 0.1668], ["C", 1.0, 0.5, 0.1806], ["C", 0.1667, 0.8333, 0.1806], ["C", 0.0, 0.0, 0.1806], ["C", 0.1667, 0.3333, 0.1806], ["C", 0.3333, 0.6667, 0.1806], ["C", 0.3333, 0.1667, 0.1806], ["C", 0.5, 0.5, 0.1806], ["C", 0.6667, 0.8333, 0.1806], ["C", 0.5, 1.0, 0.1806], ["C", 0.6667, 0.3333, 0.1806], ["C", 0.8333, 0.6667, 0.1806], ["C", 0.8333, 0.1667, 0.1806], ["Si", 1.0, 0.5, 0.2224], ["Si", 0.1667, 0.8333, 0.2224], ["Si", 0.0, 0.0, 0.2224], ["Si", 0.1667, 0.3333, 0.2224], ["Si", 0.3333, 0.6667, 0.2224], ["Si", 0.3333, 0.1667, 0.2224], ["Si", 0.5, 0.5, 0.2224], ["Si", 0.6667, 0.8333, 0.2224], ["Si", 0.5, 1.0, 0.2224], ["Si", 0.6667, 0.3333, 0.2224], ["Si", 0.8333, 0.6667, 0.2224], ["Si", 0.8333, 0.1667, 0.2224], ["C", 0.1667, 0.6667, 0.2364], ["C", 0.3333, 0.0, 0.2364], ["C", 0.1667, 0.1667, 0.2364], ["C", 0.3333, 0.5, 0.2364], ["C", 0.5, 0.8333, 0.2364], ["C", 0.5, 0.3333, 0.2364], ["C", 0.6667, 0.6667, 0.2364], ["C", 0.8333, 0.0, 0.2364], ["C", 0.6667, 0.1667, 0.2364], ["C", 0.8333, 0.5, 0.2364], ["C", 0.0, 0.8333, 0.2364], ["C", 0.0, 0.3333, 0.2364], ["H", 0.1667, 0.6667, 0.26], ["H", 0.3333, 0.0, 0.26], ["H", 0.1667, 0.1667, 0.26], ["H", 0.3333, 0.5, 0.26], ["H", 0.5, 0.8333, 0.26], ["H", 0.5, 0.3333, 0.26], ["H", 0.6667, 0.6667, 0.26], ["H", 0.8333, 0.0, 0.26], ["H", 0.6667, 0.1667, 0.26], ["H", 0.8333, 0.5, 0.26], ["H", 0.0, 0.8333, 0.26], ["H", 0.0, 0.3333, 0.26], ["Zr", 0.4853, 0.8472, 0.6732], ["O", 0.0621, 0.7718, 0.6981], ["Zr", 0.3996, 0.245, 0.7397], ["O", 0.9103, 0.6891, 0.7535], ["O", 0.5287, 0.4348, 0.9117], ["O", 0.0356, 0.9239, 0.9184], ["Nd", 0.8225, 0.8364, 0.8553], ["O", 0.3474, 0.6774, 0.9611], ["O", 0.6887, 0.3444, 0.641], ["O", 0.8374, 0.8614, 0.6936], ["Zr", 0.8707, 0.0582, 0.672], ["Zr", 0.9564, 0.7107, 0.8031], ["O", 0.5041, 0.688, 0.9108], ["O", 0.8405, 0.1865, 0.9632], ["Nd", 0.7043, 0.465, 0.8687], ["Nd", 0.2869, 0.4447, 0.6753], ["O", 0.1589, 0.8248, 0.6424], ["O", 0.6948, 0.2877, 0.9055], ["O", 0.4604, 0.4793, 0.7507], ["Zr", 0.4151, 0.6365, 0.7403], ["O", 0.3609, 0.2968, 0.6967], ["Zr", 0.1359, 0.2392, 0.8665], ["O", 0.9907, 0.5083, 0.9642], ["Nd", 0.9392, 0.5696, 0.6765], ["O", 0.3788, 0.5599, 0.8115], ["O", 0.492, 0.987, 0.642], ["Nd", 0.072, 0.1483, 0.7941], ["O", 0.5157, 0.2809, 0.8382], ["O", 0.5847, 0.2801, 0.758], ["O", 0.174, 0.1116, 0.8395], ["Zr", 0.0469, 0.4939, 0.8706], ["O", 0.3872, 0.8467, 0.7094], ["O", 0.4964, 0.5035, 0.9648], ["O", 0.9581, 0.0933, 0.7487], ["O", 0.9718, 0.3056, 0.9068], ["O", 0.6792, 0.0076, 0.6919], ["O", 0.2295, 0.4686, 0.8803], ["O", 0.9194, 0.679, 0.8462], ["O", 0.1363, 0.3634, 0.7699], ["O", 0.6647, 0.8193, 0.9626], ["Zr", 0.6881, 0.6834, 0.6725], ["O", 0.2935, 0.6774, 0.7677], ["O", 0.3418, 0.6682, 0.6434], ["O", 0.6691, 0.8352, 0.6426], ["O", 0.2627, 0.0338, 0.7306], ["O", 0.6951, 0.5129, 0.6903], ["Nd", 0.3006, 0.4505, 0.9286], ["O", 0.2087, 0.2263, 0.9062], ["O", 0.3139, 0.2096, 0.7835], ["O", 0.8186, 0.2526, 0.754], ["O", 0.0217, 0.2235, 0.6941], ["Zr", 0.8134, 0.4485, 0.7594], ["O", 0.8308, 0.6699, 0.6415], ["Nd", 0.7264, 0.1155, 0.8749], ["Zr", 0.179, 0.5225, 0.8016], ["O", 0.4731, 0.9775, 0.9019], ["O", 0.1404, 0.3063, 0.9643], ["Nd", 0.603, 0.0598, 0.7352], ["O", 0.1397, 0.3321, 0.6389], ["O", 0.729, 0.9923, 0.9162], ["Nd", 0.4648, 0.1837, 0.9272], ["O", 0.7993, 0.6819, 0.903], ["Nd", 0.9743, 0.0963, 0.9297], ["Zr", 0.016, 0.3177, 0.7338], ["O", 0.2176, 0.5053, 0.7168], ["O", 0.8948, 0.8718, 0.8022], ["O", 0.003, 0.0083, 0.6432], ["O", 0.0008, 0.5412, 0.7851], ["O", 0.641, 0.9007, 0.8495], ["Nd", 0.3361, 0.0687, 0.82], ["O", 0.8257, 0.6712, 0.9629], ["O", 0.3236, 0.169, 0.9646], ["O", 0.9357, 0.0805, 0.8737], ["O", 0.1461, 0.8229, 0.9634], ["O", 0.986, 0.5688, 0.9062], ["O", 0.6106, 0.6063, 0.8479], ["Nd", 0.1796, 0.9922, 0.6789], ["O", 0.8335, 0.1647, 0.6402], ["O", 0.5081, 0.6705, 0.6928], ["O", 0.5102, 0.4985, 0.6433], ["Nd", 0.8231, 0.8521, 0.7487], ["O", 0.0883, 0.3276, 0.8291], ["Zr", 0.5289, 0.8774, 0.932], ["Zr", 0.6411, 0.6293, 0.9316], ["Nd", 0.442, 0.6781, 0.8561], ["O", 0.9428, 0.4725, 0.7208], ["O", 0.5988, 0.8307, 0.7488], ["Nd", 0.1639, 0.7753, 0.7436], ["O", 0.1892, 0.6356, 0.8401], ["O", 0.5325, 0.1865, 0.7022], ["O", 0.748, 0.5254, 0.7946], ["O", 0.6704, 0.3297, 0.9629], ["O", 0.1662, 0.8639, 0.7922], ["O", 0.3538, 0.1735, 0.6425], ["Nd", 0.5122, 0.4483, 0.8037], ["Zr", 0.9936, 0.7387, 0.931], ["O", 0.8577, 0.3651, 0.8543], ["Zr", 0.5348, 0.3123, 0.6719], ["Zr", 0.8565, 0.3532, 0.9354], ["O", 0.5026, 0.0068, 0.9632]]}, "definitions": "The barrier for holes is the channel's valence edge less the insulator's, and that for electrons is the insulator's conduction edge less the channel's. By our own rule, the glass's valence edge passes over one filled level for every 20 anions, which in oxides usually puts it 0.2 to 0.7 eV under the highest, and with nitrogen can put it further. Its conduction edge passes over up to as many empty levels that are spread over fewer than ten atoms.", "run_times": ["r²SCAN and HSE06 on the channel's crystal in our DFT code (8 atoms): 8 s on 16 vCPUs (Intel Xeon).", "melt, quench and vibrations of the glass with PET-MAD, 6 runs (99 atoms): 1,212 to 2,314 s each on 4 vCPUs (AMD EPYC, Intel Xeon).", "r²SCAN relaxation of the glass in our DFT code, 6 runs (99 atoms): 131 to 801 s each on 16 vCPUs (AMD EPYC, Intel Xeon).", "levels of the glass in our DFT code, once with HSE06 and twice with dielectric-dependent PBE0, 6 runs (99 atoms): 216 to 398 s each on 16 vCPUs (AMD EPYC).", "melt and quench of the insulator on the channel with PET-MAD, 10 runs (268 atoms): 650 to 2,106 s each on 16 vCPUs (AMD EPYC, Intel Xeon).", "r²SCAN relaxation of the stack in our DFT code, 10 runs (364 atoms): 235 to 566 s each on 16 vCPUs (AMD EPYC, Intel Xeon)."]}